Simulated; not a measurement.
{"formula": "TiTa5Mn6", "space_group": "Cmmm", "property": "Bader charges", "method": {"name": "r²SCAN, with Bader's analysis of the density", "program": "our DFT code", "known_error": "In our tests on over 100 crystals, our DFT code's and VASP's mean charges of an element differed by 0.01 e in the median, and by about 0.3 e at most, in perchlorates, where our DFT code's match a calculation with all the electrons."}, "notes": ["Sites are numbered by element in the order of the structure's list, and are given only where an element's atoms differ by 0.05 e or more.", "A Bader charge is not an oxidation state: in a salt it's usually smaller, and in an alloy it also counts how the atoms share the space.", "Our own script averages the atoms' charges, and gives any maximum of the density on a bond between two like atoms of a non-metal or metalloid to those atoms.", "Electrons between the atoms, as in an electride, count as an atom's unless the density has a maximum there.", "The values leave out spin–orbit coupling."], "structure": {"cell": {"a": 4.287, "b": 12.855, "c": 6.065}, "sites": [["Ti", "2a", 0, 0, 0], ["Ta", "2d", 0, 0, 0.5], ["Ta", "4i", 0, 0.3348, 0], ["Ta", "4j", 0, 0.3337, 0.5], ["Mn", "4l", 0, 0.5, 0.2498], ["Mn", "8n", 0, 0.1667, 0.2496]], "relaxed_in": "r²SCAN", "starting_structure": "a calculated one from the Alexandria database"}, "values": {"mean_charges_e": {"Ti": 1.31, "Ta": 0.68, "Mn": -0.79}, "charges_of_unlike_sites_e": {"Ta1": 0.66, "Ta2": 0.65, "Ta3": 0.73}, "mean_basin_volumes_Å3": {"Ti": 9.6, "Ta": 14.7, "Mn": 14.1}}, "ground_state": {"method": "r²SCAN", "program": "our DFT code", "energy_above_hull_meV_per_atom": 0, "magnetic_order": "none"}, "run_times": {"this_property": ["Our DFT code, r²SCAN single point with Bader charges (12 atoms, 540 k-points): 97 s on 4 vCPUs (AMD EPYC)."]}}